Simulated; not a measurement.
{"formula": "TiMn3Rh4", "space_group": "P4/mmm", "property": "magnetic ground state among collinear orders", "method": {"name": "r²SCAN", "program": "dft", "known_error": "On metals of V to Ni other than oxides and halides in our tests, it told rightly whether a magnet has a net moment or is an antiferromagnet in 82 of 96, made strong magnets' net moments 14% too large on average, and gave moments to 13 of 22 that have no magnetic order. Its competing phases and elements may have used any of our builds. Put on one zero, their energies agreed within 0.13 meV per atom in nine of ten, but about one magnetic run in fifty ended in another state."}, "notes": ["The moments are spins alone, and a site's is that within a sphere whose radius is about 0.4 of its atom's shortest bond.", "A label such as Mn1 counts that element's sites, in the structure's order.", "Plain r²SCAN's moments in the antiferromagnetic metals that we tested were about right where the measured ones are large, but 1 to 2 μB too high where those are about 2 μB or less. Plain r²SCAN also gives moments, small or large, to many metals that have no magnetic order.", "r²SCAN's large moments on Mn made several metals' volumes over 5% too large in our tests."], "caution": "Some of these results are doubtful; see the notes after them.", "structure": {"cell": {"a": 3.075, "c": 12.02}, "sites": [["Ti", "1a", 0, 0, 0], ["Mn", "1b", 0, 0, 0.5], ["Mn", "2g", 0, 0, 0.2548], ["Rh", "2h", 0.5, 0.5, 0.1207], ["Rh", "2h", 0.5, 0.5, 0.3756]], "relaxed_in": "r²SCAN", "starting_structure": "a calculated one from the Alexandria database"}, "values": {"magnetic_order": "antiferromagnetic", "kind_of_order_is_decided_in_this_method": true, "net_moment_μB_per_formula_unit": 0.0, "site_moments_μB": {"Mn1": [3.79, -3.79], "Mn2": [3.93, -3.93], "Rh1": [0.42, -0.42], "Rh2": [0.54, -0.54]}, "list_of_orders": [{"order": "the ground state's order (spins opposed in none of the Mn1–Mn2 pairs at 2.96 Å, none of the Mn1–Mn1 pairs at 3.06 Å, none of the Mn2–Mn2 pairs at 6.13 Å and all at 6.17 Å)", "energy_meV_per_magnetic_atom": -2.6}, {"order": "parallel spins", "energy_meV_per_magnetic_atom": 0}, {"order": "spins opposed in half of the Mn1–Mn2 pairs at 2.96 Å, none of the Mn1–Mn1 pairs at 3.06 Å, none of the Mn2–Mn2 pairs at 6.13 Å and all at 6.17 Å", "energy_meV_per_magnetic_atom": 20}, {"order": "spins opposed in all of the Mn1–Mn2 pairs at 2.96 Å, none of the Mn1–Mn1 pairs at 3.06 Å, none of the Mn2–Mn2 pairs at 6.13 Å and all at 6.17 Å", "energy_meV_per_magnetic_atom": 66}]}, "ground_state": {"method": "r²SCAN", "program": "dft", "energy_above_hull_meV_per_atom": 27}, "notes_on_the_results": {"notes": ["By their coarse meshes of k-points, the list's energies can be several meV off.", "Spins are parallel out to 5.90 Å, and opposed in all of the Mn2–Mn2 pairs at 6.12 Å and in none of the Mn1–Mn1 pairs at 6.15 Å. The spins form (001) layers 3.0 to 6.1 Å apart, three up and three down.", "This is the lowest state found from 15 collinear starts. The list's distances and energies, per Mn, are from rougher runs with fewer k-points, on the structure relaxed from parallel spins. With the two compared states relaxed and with the full k-points, this state lies 5.8 meV per Mn below parallel spins. The list leaves out further states, from +37 up."]}}